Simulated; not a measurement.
{"formula": "ThS", "space_group": "Fm-3m", "property": "relaxed structure and ground state", "method": {"name": "BLYP", "program": "dft", "in_general": "The crystal is relaxed with density functional theory in a plane-wave PAW code, using BLYP, a GGA functional, with spin. DFT starts from a learned potential's guess (PET-MAD or PET-OMat) where that lies near the starting structure, and from the starting structure too where the guess goes far. A few collinear magnetic orders are tried wherever a moment survives, and the relaxation keeps the starting symmetry unless such an order lowers it. All this is at 0 K, for perfectly ordered crystals, without zero-point energy, spin–orbit coupling, a Hubbard U or long-range dispersion forces."}, "notes": ["Thorium has no stable isotope, so this crystal is radioactive."], "structure": {"cell": {"a": 5.823}, "sites": [["Th", "4a", 0, 0, 0], ["S", "4b", 0.5, 0.5, 0.5]], "relaxed_in": "BLYP", "starting_structure": "a measured one from the Crystallography Open Database", "before_relaxation": {"space_group": "Fm-3m", "cell": {"a": 5.671}, "sites": [["Th", "4a", 0, 0, 0], ["S", "4b", 0.5, 0.5, 0.5]]}}, "values": {"volume_Å3_per_atom": 24.67, "density_g_per_cm3": 8.89, "formation_energy_eV_per_atom": -1.795, "band_gap_eV": 0.0, "magnetic_order": "none"}, "measured": ["Measured at an unlisted temperature: a = 5.671 Å (Lovell et al., Journal of Nuclear Materials 39, 303, 1971; COD 1538652). The relaxed volume is 8.3% larger."], "notes_on_the_results": {"notes": ["Relaxed ThS: space group Fm-3m, 2 atoms in the primitive cell, 24.67 Å³ per atom, 8.89 g/cm³", "Neighbours: Th has 6 S at 2.91 Å [ThS₆ octahedron]. S has 6 Th at 2.91 Å.", "Formation energy: −1.795 eV per atom, from fcc Th (space group Fm-3m) and orthorhombic S₈ (space group Fddd).", "Magnetism: no moments. No lower state came from starting with parallel or opposed spins. The first, coarse run had moments, which died in the relaxation.", "Band gap (BLYP): none, so it is a metal. The density of states at the Fermi level, averaged over about 0.1 eV, is 0.76 per eV per atom."]}, "run_times": {"this_calculation": ["BLYP single point, 7 runs: from 4 s (2 atoms, 10×10×10 k-mesh, spin-polarised, light settings) to 5 s (4 atoms, 500 k-points, spin-polarised, light settings) on 4 vCPUs (Intel Xeon), summing to 31 s.", "BLYP relaxation, 3 runs (2 atoms, 4 steps): from 7 s (16×16×16 k-mesh) to 9 s (12×12×12 k-mesh, spin-polarised) on 4 vCPUs (Intel Xeon), summing to 24 s.", "BLYP single point with band energies (2 atoms, 1,024 k-points, bands at 145 k-points): 5 s on 4 vCPUs (Intel Xeon).", "Together these used 4.0 vCPU-minutes."]}}